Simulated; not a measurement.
{"material": "amorphous SiO₂/largely crystalline HfO₂ with an oxide layer of 75% Pr and 25% Gd", "family": "dipole layers between amorphous silica and largely crystalline hafnia", "design": {"dopant": "Pr", "codopant": "Gd", "share": 25}, "added_cations_1e14_per_cm2": {"Gd": 1.81, "Pr": 5.44}, "method": "Learned potentials made this structure. NEP89 quenched the two films, and PET-MAD relaxed them, and then, with every mass set to 25 u, melted the middle of the stack at 5000 K, held it at 3200 K for 4.5 ps, cooled it to 1400 K in 9 ps and then to 100 K, and relaxed it. r²SCAN in VASP at 420 eV (PAW, Γ point, dipole correction) then relaxed it for up to 12 steps, towards 0.12 eV/Å. Atoms tagged 0 stayed where the potentials put them, and those tagged 2 moved as one body. A threshold shift is the vacuum step of a blank, which is the same stack with a layer of HfO₂, less this stack's. The learned potential is poor for open 4f shells, so it melted Y in place of Gd, and only the DFT relaxation tells the two apart. There Gd is trivalent, with its 4f electrons held in the core, so their levels are left out of the gap. The learned potential is poor for open 4f shells, so it melted La in place of Pr, and only the DFT relaxation tells the two apart. There Pr is trivalent, with its 4f electrons held in the core, so their levels are left out of the gap. Our DFT code has no PAW file of Eu, Gd or Yb with 4f in the core, so VASP calculated these cells. The undoped ones are our DFT code's.", "check_against_measurements": "This method missed its check: for six elements, differences between mean shifts were 0.32 V off, where 0.25 was allowed and predicting no change gives 0.44. That supports a large change's direction, and not its size. The other quantities are unchecked. Measured with Gd alone, in other stacks: about −0.35 V from a cap of unknown dose, though +0.11 V without the gate's silicon overlayer (Caraveo-Frescas et al., Applied Physics Letters, 2012). No measured shift was compared for Pr.", "limits": "There is no silicon channel, gate metal or fixed charge, and the layer was put at the interface by hand. The potentials have no explicit long-range electrostatics. PET-MAD's energies favour large dipoles more than r²SCAN's do, so it probably exaggerates differences between layers. The slab's free faces can set its gap. The melt's height is fixed by an assumed volume for each oxide, which the added thickness mostly repeats.", "note": "This is one small glass. Its step scatters from glass to glass by 0.6 to 1.2 V, depending on the layer, so only the mean of many is a prediction. A state's shares are of its weight inside VASP's PAW spheres, and another division would give other shares.", "caution": "Some of these results are doubtful; see the notes after them.", "zero_of_the_shifts": "The blank only adds HfO₂ to HfO₂, which should shift nothing, yet its vacuum step lies 0.26 ± 0.05 V from that of the stack with no layer, for an unknown cause. So the zero of these shifts is unsure by about that much, and those from the blank were mostly more negative than the measured ones.", "threshold_shift_of_all_cells_V": {"mean": -0.551, "standard_error": 0.065, "cells": 128, "mean_from_the_stack_with_no_layer": -0.287}, "r2SCAN": {"vacuum_step_hafnia_less_silica_eV": -0.808, "slab_gap_eV": 4.162, "highest_filled_state_shares": {"O": 0.92, "Si": 0.0, "Hf": 0.03, "Pr": 0.05, "Gd": 0.01}, "lowest_empty_state_shares": {"O": 0.17, "Si": 0.01, "Hf": 0.21, "Pr": 0.6, "Gd": 0.02}, "threshold_shift_V": -0.777, "largest_force_left_eV_per_angstrom": 0.099, "dopants": {"Gd": {"effective_coordination_number": 5.37, "oxygen_bond_angstrom": 2.294, "share_of_its_oxygens_on_Si": 0.45, "share_of_its_oxygens_on_Hf": 0.55}, "Pr": {"effective_coordination_number": 6.03, "oxygen_bond_angstrom": 2.446, "share_of_its_oxygens_on_Si": 0.41, "share_of_its_oxygens_on_Hf": 0.56}}, "Si_O_Si_bridges": 43, "oxygens_on_one_Si": 10, "O_O_bonds": 0}, "structure_from_the_learned_potentials": {"cell_angstrom": [10.5, 10.5, 29.0], "elements": "O O Si O O O O Si O O O Si O O O Si O Si Si O O O O O O O Si O Si Si O O O Si O O Si O Si O Si O O O O Si O O Si O Si O O O O Si O O Si O O Si Si O O Si Si O Si Si O O O Hf O Hf O Hf Hf Hf Hf Hf O O O O O Hf O O O O O O O Hf O Hf O Hf O Hf O O Hf O Hf O Hf O O O Hf O O O O Hf O O O O O Hf O Hf Hf O O O Hf O Hf O O O O Hf O Hf O O O O O Pr Pr O Pr Gd Pr O O O O O Pr O Gd O Pr O O O", "tags": "01110110011110011111010011011001010100000110011000001100011110110000110111122212122222121112121122212221112212111122212212121121121111112222212111111111111111111111", "positions_angstrom": [[8.967, 6.445, 8.142], [10.342, 7.067, 11.756], [1.128, 2.944, 11.714], [4.789, 6.94, 9.575], [9.405, 0.626, 8.028], [9.297, 5.06, 10.328], [9.965, 2.751, 11.951], [9.169, 3.607, 6.273], [5.308, 5.463, 5.314], [2.798, 5.199, 15.005], [9.392, 8.545, 13.742], [8.937, 6.355, 11.282], [3.842, 7.949, 11.814], [7.286, 8.563, 7.905], [1.901, 3.538, 7.554], [1.426, 0.253, 12.932], [7.302, 0.46, 9.449], [2.042, 4.344, 8.952], [8.863, 0.018, 9.387], [3.087, 9.282, 9.653], [4.008, 9.13, 7.394], [3.636, 4.684, 9.119], [6.119, 5.39, 7.746], [0.86, 5.498, 8.815], [5.596, 9.209, 10.227], [1.324, 7.459, 14.092], [3.455, 10.267, 8.39], [5.579, 1.373, 14.053], [4.253, 8.289, 10.332], [6.698, 5.622, 6.195], [3.082, 10.198, 5.232], [1.126, 9.286, 12.309], [2.336, 0.606, 7.566], [0.251, 8.061, 12.991], [7.866, 4.524, 5.848], [9.527, 0.507, 10.78], [9.377, 0.523, 6.401], [7.292, 7.122, 5.839], [1.704, 3.716, 5.952], [3.676, 7.601, 5.099], [1.979, 0.696, 5.971], [2.501, 0.12, 14.086], [9.104, 2.36, 15.919], [3.804, 6.419, 7.278], [4.608, 0.813, 8.912], [2.508, 3.79, 14.265], [5.718, 0.959, 11.463], [8.884, 2.026, 5.948], [8.414, 7.812, 8.816], [9.402, 3.874, 7.858], [4.685, 5.792, 8.47], [0.396, 0.261, 5.823], [1.574, 3.494, 10.275], [1.472, 3.916, 12.972], [2.661, 4.949, 5.389], [9.754, 5.168, 8.763], [0.123, 4.007, 5.59], [10.377, 0.691, 13.412], [6.38, 0.527, 12.894], [6.656, 3.687, 13.396], [7.978, 7.288, 10.329], [7.172, 8.71, 6.271], [9.394, 1.222, 12.201], [1.755, 1.446, 11.863], [8.358, 9.813, 5.902], [4.127, 9.036, 5.778], [3.829, 6.07, 5.696], [2.122, 2.226, 5.395], [5.41, 3.037, 14.099], [5.778, 0.277, 9.977], [5.762, 9.239, 5.605], [9.412, 8.995, 9.234], [8.957, 4.645, 17.994], [3.793, 3.095, 18.779], [1.94, 2.744, 15.358], [3.781, 9.472, 22.367], [0.28, 5.591, 23.846], [2.028, 1.636, 23.47], [3.858, 8.479, 18.121], [7.276, 4.228, 22.377], [5.406, 5.814, 19.688], [2.029, 6.888, 23.475], [9.019, 5.638, 21.895], [7.281, 8.036, 23.901], [9.017, 0.388, 21.883], [0.279, 8.034, 23.897], [3.796, 4.513, 20.299], [0.279, 4.225, 22.372], [7.288, 9.654, 20.133], [10.458, 8.009, 16.48], [5.161, 1.779, 18.042], [5.532, 8.358, 22.086], [7.412, 1.68, 19.489], [2.028, 5.637, 21.891], [3.898, 9.414, 16.246], [0.18, 8.298, 18.651], [7.276, 2.783, 23.899], [7.278, 9.474, 22.367], [9.025, 3.112, 22.083], [9.177, 5.618, 19.811], [9.028, 8.358, 22.083], [0.278, 9.473, 22.368], [7.273, 0.341, 23.841], [9.24, 9.77, 18.197], [8.967, 6.312, 16.717], [0.142, 1.599, 19.248], [9.024, 1.638, 23.469], [5.527, 3.112, 22.085], [2.04, 0.452, 19.69], [5.53, 5.64, 21.893], [3.752, 1.733, 20.229], [5.31, 4.478, 18.198], [1.463, 6.567, 15.962], [2.453, 1.624, 17.986], [3.78, 0.338, 23.84], [2.03, 3.109, 22.08], [0.279, 2.781, 23.892], [9.051, 0.54, 19.811], [5.526, 0.389, 21.881], [3.779, 8.033, 23.897], [7.253, 4.995, 20.208], [2.029, 8.358, 22.083], [8.682, 7.255, 18.6], [5.53, 6.887, 23.479], [7.575, 5.452, 15.586], [7.254, 8.913, 17.957], [5.527, 1.634, 23.47], [0.876, 6.374, 17.988], [5.452, 9.721, 18.302], [0.271, 0.341, 23.84], [5.518, 0.584, 19.761], [0.293, 9.737, 20.278], [1.913, 5.696, 19.716], [10.39, 5.268, 15.644], [3.554, 6.935, 19.526], [1.941, 9.32, 18.329], [7.276, 5.591, 23.857], [9.028, 6.889, 23.479], [3.776, 2.781, 23.899], [3.779, 4.225, 22.374], [2.026, 0.386, 21.887], [8.198, 5.966, 12.655], [3.779, 5.591, 23.849], [3.761, 9.721, 20.141], [5.315, 3.374, 15.696], [3.696, 8.395, 13.976], [8.79, 4.012, 14.068], [7.362, 0.138, 16.752], [3.729, 1.05, 15.99], [5.012, 5.657, 16.184], [9.227, 10.186, 15.651], [7.823, 8.053, 16.159], [6.354, 9.494, 13.338], [0.272, 4.4, 20.21], [0.286, 7.008, 20.222], [3.279, 7.01, 16.735], [0.479, 3.14, 17.369], [2.317, 4.325, 18.186], [7.285, 7.537, 13.986], [5.332, 6.938, 14.537], [7.201, 2.714, 17.345], [7.938, 1.145, 12.884], [3.894, 3.276, 13.551], [5.809, 7.192, 18.166]]}, "structure_after_r2SCAN": {"cell_angstrom": [10.5, 10.5, 29.0], "elements": "O O Si O O O O Si O O O Si O O O Si O Si Si O O O O O O O Si O Si Si O O O Si O O Si O Si O Si O O O O Si O O Si O Si O O O O Si O O Si O O Si Si O O Si Si O Si Si O O O Hf O Hf O Hf Hf Hf Hf Hf O O O O O Hf O O O O O O O Hf O Hf O Hf O Hf O O Hf O Hf O Hf O O O Hf O O O O Hf O O O O O Hf O Hf Hf O O O Hf O Hf O O O O Hf O Hf O O O O O Pr Pr O Pr Gd Pr O O O O O Pr O Gd O Pr O O O", "tags": "01110110011110011111010011011001010100000110011000001100011110110000110111122212122222121112121122212221112212111122212212121121121111112222212111111111111111111111", "positions_angstrom": [[8.967, 6.445, 8.142], [10.312, 7.123, 11.631], [0.989, 3.013, 11.644], [4.772, 6.953, 9.564], [9.405, 0.626, 8.028], [9.281, 5.048, 10.314], [9.831, 2.792, 11.903], [9.169, 3.607, 6.273], [5.308, 5.463, 5.314], [2.616, 5.316, 14.865], [9.252, 8.659, 13.531], [8.921, 6.36, 11.234], [3.803, 7.963, 11.814], [7.286, 8.563, 7.905], [1.901, 3.538, 7.554], [1.338, 0.326, 12.848], [7.277, 0.431, 9.385], [2.038, 4.353, 8.941], [8.84, 0.015, 9.378], [3.076, 9.286, 9.642], [4.008, 9.13, 7.394], [3.632, 4.682, 9.111], [6.119, 5.39, 7.746], [0.86, 5.498, 8.815], [5.577, 9.224, 10.256], [1.18, 7.576, 13.967], [3.455, 10.267, 8.39], [5.405, 1.489, 13.945], [4.232, 8.294, 10.343], [6.698, 5.622, 6.195], [3.082, 10.198, 5.232], [1.026, 9.389, 12.173], [2.336, 0.606, 7.566], [0.136, 8.171, 12.84], [7.866, 4.524, 5.848], [9.425, 0.51, 10.802], [9.377, 0.523, 6.401], [7.292, 7.122, 5.839], [1.704, 3.716, 5.952], [3.676, 7.601, 5.099], [1.979, 0.696, 5.971], [2.452, 0.188, 13.958], [8.938, 2.431, 15.785], [3.804, 6.419, 7.278], [4.608, 0.813, 8.912], [2.346, 3.909, 14.118], [5.719, 1.049, 11.395], [8.884, 2.026, 5.948], [8.414, 7.812, 8.816], [9.402, 3.874, 7.858], [4.685, 5.792, 8.47], [0.396, 0.261, 5.823], [1.498, 3.493, 10.212], [1.3, 4.052, 12.849], [2.661, 4.949, 5.389], [9.754, 5.168, 8.763], [0.123, 4.007, 5.59], [10.308, 0.756, 13.397], [6.277, 0.627, 12.862], [6.517, 3.762, 13.222], [7.93, 7.279, 10.303], [7.172, 8.71, 6.271], [9.293, 1.259, 12.199], [1.642, 1.535, 11.808], [8.358, 9.813, 5.902], [4.127, 9.036, 5.778], [3.829, 6.07, 5.696], [2.122, 2.226, 5.395], [5.258, 3.157, 13.93], [5.772, 0.284, 9.96], [5.762, 9.239, 5.605], [9.408, 8.995, 9.244], [8.766, 4.746, 17.798], [3.579, 3.23, 18.568], [1.781, 2.843, 15.192], [3.566, 9.654, 22.114], [0.065, 5.773, 23.594], [1.814, 1.817, 23.218], [3.634, 8.643, 17.924], [7.062, 4.41, 22.124], [5.199, 5.941, 19.465], [1.815, 7.07, 23.222], [8.805, 5.82, 21.643], [7.067, 8.218, 23.649], [8.802, 0.569, 21.631], [0.064, 8.215, 23.645], [3.576, 4.66, 20.066], [0.064, 4.407, 22.12], [7.126, 9.809, 19.91], [10.261, 8.12, 16.277], [4.932, 1.89, 17.826], [5.317, 8.539, 21.834], [7.194, 1.823, 19.267], [1.813, 5.819, 21.639], [3.782, 9.579, 16.117], [-0.032, 8.44, 18.43], [7.062, 2.965, 23.647], [7.064, 9.656, 22.115], [8.811, 3.293, 21.831], [8.978, 5.765, 19.582], [8.813, 8.54, 21.83], [0.063, 9.655, 22.116], [7.059, 0.523, 23.589], [9.032, 9.89, 17.953], [8.764, 6.411, 16.523], [-0.092, 1.737, 18.995], [8.81, 1.819, 23.217], [5.312, 3.293, 21.833], [1.819, 0.598, 19.457], [5.316, 5.822, 21.641], [3.534, 1.884, 20.011], [5.141, 4.557, 18.036], [1.249, 6.653, 15.799], [2.241, 1.768, 17.773], [3.566, 0.52, 23.588], [1.816, 3.29, 21.828], [0.064, 2.963, 23.64], [8.835, 0.669, 19.57], [5.311, 0.57, 21.629], [3.565, 8.214, 23.645], [7.05, 5.16, 19.984], [1.814, 8.54, 21.83], [8.476, 7.379, 18.379], [5.316, 7.069, 23.227], [7.401, 5.511, 15.424], [7.041, 9.036, 17.737], [5.312, 1.816, 23.218], [0.639, 6.497, 17.787], [5.261, 9.793, 18.2], [0.056, 0.522, 23.587], [5.314, 0.74, 19.529], [0.066, 9.898, 20.038], [1.708, 5.845, 19.484], [10.192, 5.35, 15.469], [3.348, 7.057, 19.273], [1.718, 9.46, 18.118], [7.061, 5.773, 23.605], [8.813, 7.07, 23.226], [3.561, 2.962, 23.647], [3.564, 4.406, 22.121], [1.811, 0.567, 21.635], [8.207, 5.968, 12.606], [3.564, 5.772, 23.596], [3.514, 9.884, 19.913], [5.147, 3.473, 15.535], [3.49, 8.453, 13.972], [8.655, 4.055, 13.972], [7.098, 0.242, 16.583], [3.59, 1.237, 15.805], [4.771, 5.757, 16.042], [8.991, 10.24, 15.457], [7.639, 8.157, 15.95], [6.236, 9.602, 13.297], [0.082, 4.56, 19.977], [0.087, 7.165, 19.996], [3.041, 7.211, 16.493], [0.28, 3.252, 17.18], [2.148, 4.498, 17.931], [7.106, 7.574, 13.782], [5.163, 7.018, 14.407], [7.0, 2.854, 17.155], [7.858, 1.204, 12.934], [3.736, 3.409, 13.398], [5.602, 7.285, 17.94]]}, "notes_on_the_results": {"known_limit": "Where our DFT code holds a lanthanide's 4f shell in the core, it uses pslibrary's PAW files with an added f projector. That projector was set by agreement with VASP, so a repeat in VASP isn't wholly independent. "}, "run_times": ["melt and quench of 2 cells with the learned potential PET-MAD, 64 runs (164 atoms): 1,934 to 5,823 s each on 4 vCPUs (AMD EPYC, Intel Xeon).", "r²SCAN relaxation in VASP, 128 runs (164 atoms): 898 to 4,539 s each on 16 vCPUs (AMD EPYC, Intel Xeon).", "HSE06 single point in VASP, 4 runs (164 atoms): 1,324 to 2,390 s each on 16 vCPUs (AMD EPYC, Intel Xeon)."]}